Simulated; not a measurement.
{"formula": "Ba3GeS5", "space_group": "I4/mcm", "property": "orbital make-up of the electronic states", "method": {"name": "r²SCAN+rVV10, with Löwdin's projections of the states", "program": "our DFT code", "known_error": "In our tests on 61 crystals, our DFT code and VASP agreed within 0.05 eV on a centre and 1 point on a share nine times in ten, but another choice of orbitals often changes a share by 10 to 60% of itself, and typically moves a centre by 0.1 eV, or by 0.3 for an early metal's d and 0.7 for a metal's p."}, "notes": ["Our DFT code projects the states on free atoms' orbitals, made orthogonal by Löwdin's method, and our own script averages over energy, so counts and shares are approximate.", "A shell's centre is the mean energy of the middle 80% of its filled states, over all its element's atoms, and its marks are the means around their 10% and 90% points. Its count includes its share of the bonds, so a formally empty shell has one too.", "Energies are from the valence-band top, and states are counted down to −17 eV. A shell may have gaps between its marks, so its centre is a mean and needn't be a level. Weight in a distant band can pull a mark far out, and the centre too.", "The shares of the highest filled and the lowest empty state are means over any states that are degenerate with them. Those within 0.3 eV can differ, since a flatter band nearby can outweigh that state.", "The rest of the states lies in shells that aren't named, such as most elements' outer s, or in no orbital, as between the atoms. Most metals' empty p shells aren't projected on, so their neighbours' counts and shares take in part of that weight.", "The empty d shell of Ba is projected on for the shares, and not for the counts.", "The d shell of Ba is wide enough to take in part of the neighbours' states, so its weight in the filled states can be too high.", "These states are calculated without spin–orbit coupling, which would split Ba 5p.", "The remaining notes are on the crystal's structure and ground state.", "The gap in r²SCAN+rVV10 is typically 20 to 30% too narrow, by our tests."], "structure": {"cell": {"a": 8.416, "c": 13.759}, "sites": [["Ba", "4a", 0, 0, 0.25], ["Ba", "8h", 0.1638, 0.6638, 0], ["Ge", "4b", 0, 0.5, 0.25], ["S", "4c", 0, 0, 0], ["S", "16l", 0.1453, 0.6453, 0.3482]], "relaxed_in": "r²SCAN+rVV10", "starting_structure": "a calculated one from the Alexandria database"}, "values": {"filled_shells": {"Ba 5p": {"electrons_per_atom": 6.0, "centre_eV": -12.39, "lower_mark_eV": -13.1, "upper_mark_eV": -11.5}, "Ge 4s": {"electrons_per_atom": 1.1, "centre_eV": -10.8, "lower_mark_eV": -14.5, "upper_mark_eV": -7.3}, "Ge 4p": {"electrons_per_atom": 2.3, "centre_eV": null, "lower_mark_eV": null, "upper_mark_eV": -4.0}, "S 3p": {"electrons_per_atom": 5.1, "centre_eV": -2.06, "lower_mark_eV": -4.8, "upper_mark_eV": -0.5}}, "shares_within_0.3_eV_of_the_valence_band_top_percent": {"S 3p": 89, "Ba 5d": 7, "the rest": 4}, "shares_within_0.3_eV_of_the_conduction_band_bottom_percent": {"Ge 4s": 33, "Ba 5d": 30, "S 3p": 25, "the rest": 12}, "shares_of_the_highest_filled_state_percent": {"S 3p": 97, "Ba 5d": 1, "the rest": 2}, "shares_of_the_lowest_empty_state_percent": {"Ge 4s": 34, "Ba 5d": 33, "S 3p": 23, "the rest": 10}}, "ground_state": {"method": "r²SCAN+rVV10", "program": "our DFT code", "energy_above_hull_meV_per_atom": 18, "magnetic_order": "none"}, "notes_on_the_results": {"notes": ["Part of Ge 4p lies far down, among the s bands, which pull its lower mark down to −13.2 eV, and can pull its centre too, which comes out at −6.98 eV, so neither is given as a value.", "The highest energy at which Ba 5p holds most of the states is −11.32 eV, and the next band begins 0.75 eV above that.", "The remaining notes are on the crystal's structure and ground state.", "The crystal lies 18 meV per atom above another structure of this formula, a measured one (COD 1562237) in space group Pnma."]}, "run_times": {"this_property": ["Our DFT code, r²SCAN+rVV10 single point with density of states, 2 runs (18 atoms, 4×4×4 k-mesh, 8×8×8 k-mesh for the density of states): 27 to 33 s each on 16 vCPUs (AMD EPYC).", "Of these, the runs added for the analysis of the shells (methods run: r²SCAN+rVV10) used 7.2 vCPU-minutes.", "Of these, the runs added for the analysis of the band edges (methods run: r²SCAN+rVV10) used 8.8 vCPU-minutes.", "A calculation may also rest on runs that weren't added for it."]}}